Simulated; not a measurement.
{"formula": "SrFeSi4O10", "space_group": "P4/ncc", "property": "orbital make-up of the electronic states", "method": {"name": "r²SCAN+U (U = 2.5 eV on Fe), with Löwdin's projections of the states", "program": "our DFT code", "known_error": "In our tests on eleven compounds of Cr to Ni, VASP's U, which acts on other orbitals than our DFT code's, gave the d states 1 to 9 points more of the valence edge, in one made the lowest empty state another band's, and moved the d states' centre up by up to 0.4 eV and the anion's p down by up to 0.6 in the five where those were compared, while another choice of orbitals often changes a share by 10 to 60% of itself."}, "notes": ["Our DFT code projects the states on free atoms' orbitals, made orthogonal by Löwdin's method, and our own script averages over energy, so counts and shares are approximate.", "A shell's centre is the mean energy of the middle 80% of its filled states, over all its element's atoms, and its marks are the means around their 10% and 90% points. Its count includes its share of the bonds, so a formally empty shell has one too.", "What a shell has below the lowest energy that is counted, as in the 2s bands of N, O and F, is left out, so its count can be short.", "Energies are from the valence-band top, and states are counted down to −12 eV. A shell may have gaps between its marks, so its centre is a mean and needn't be a level. Weight in a distant band can pull a mark far out, and the centre too.", "The U lowers the filled states of the shell that it acts on and raises the empty ones, so these figures depend on its size.", "The shares of the highest filled and the lowest empty state are means over any states that are degenerate with them. Those within 0.3 eV can differ, since a flatter band nearby can outweigh that state.", "The rest of the states lies in shells that aren't named, such as most elements' outer s, or in no orbital, as between the atoms. At the lowest empty state it is so large that the named shells are a poor description. Most metals' empty p shells aren't projected on, so their neighbours' counts and shares take in part of that weight.", "The empty d shell of Sr is projected on for the shares, and not for the counts.", "The d shell of Sr is wide enough to take in part of the neighbours' states, so its weight in the filled states can be too high.", "The remaining notes are on the crystal's structure and ground state.", "In our tests on oxides, the gap in r²SCAN with a U missed measured ones by 0.5 eV on average, and was about as often too wide as too narrow.", "r²SCAN+U can choose the wrong magnetic order, or give one to a crystal that really has none."], "caution": "The crystal's structure or ground state is in some doubt; see the notes after the results.", "structure": {"origin_choice": 2, "cell": {"a": 7.473, "c": 15.618}, "sites": [["Sr", "4b", 0.75, 0.25, 0], ["Fe", "4c", 0.25, 0.25, 0.0856], ["Si", "16g", 0.0087, 0.0736, 0.3492], ["O", "8f", 0.5374, 0.4626, 0.25], ["O", "16g", 0.0018, 0.2109, 0.8683], ["O", "16g", 0.0103, 0.1317, 0.0858]], "relaxed_in": "r²SCAN+U (U = 2.5 eV on Fe)", "starting_structure": "a guess, made by putting other elements into a known structure and scaling its cell"}, "values": {"filled_shells": {"Fe 3d": {"electrons_per_atom": 6.1, "centre_eV": -3.21, "lower_mark_eV": -5.8, "upper_mark_eV": -0.1}, "Si 3p": {"electrons_per_atom": 0.9, "centre_eV": -6.39, "lower_mark_eV": -9.1, "upper_mark_eV": -3.3}, "O 2p": {"electrons_per_atom": 5.2, "centre_eV": -4.41, "lower_mark_eV": -8.5, "upper_mark_eV": -2.2}}, "shares_within_0.3_eV_of_the_valence_band_top_percent": {"Fe 3d": 79, "O 2p": 9, "Si 3p": 1, "Sr 4d": 1, "the rest": 11}, "shares_within_0.3_eV_of_the_conduction_band_bottom_percent": {"Fe 3d": 89, "O 2p": 4, "Si 3p": 1, "Sr 4d": 1, "the rest": 6}, "shares_of_the_highest_filled_state_percent": {"Fe 3d": 85, "O 2p": 4, "Sr 4d": 1, "the rest": 10}, "shares_of_the_lowest_empty_state_percent": {"Si 3p": 3, "Fe 3d": 2, "O 2p": 1, "the rest": 93}, "other_spins_edge_below_the_valence_band_top_eV": 0.29, "other_spins_edge_above_the_conduction_band_bottom_eV": 0.27, "top_and_bottom_have_opposite_spins": true}, "ground_state": {"method": "r²SCAN+U", "program": "our DFT code", "energy_above_hull_meV_per_atom": 1, "magnetic_order": "ferromagnetic", "kind_of_order_is_decided_in_this_method": false}, "notes_on_the_results": {"notes": ["The remaining notes are on the crystal's structure and ground state.", "The magnetic order is undecided, since the lowest states are too close to rank with confidence.", "The gap depends on the order: in r²SCAN+U and on the same k-points, another state, with opposed spins and no net moment, has a gap that is 0.15 eV wider.", "The electrons with a U may settle in several states, and this is the lowest that a search found in this cell."]}, "run_times": {"this_property": ["Our DFT code, r²SCAN+U single point with density of states, 2 runs (64 atoms, 48 k-points, 256-point k-mesh for the density of states, spin-polarised): 8.7 to 10 min each on 16 vCPUs.", "Of these, the runs added for the analysis of the shells (methods run: r²SCAN+U) used 2.8 vCPU-hours.", "Of these, the runs added for the analysis of the band edges (methods run: r²SCAN+U) used 2.3 vCPU-hours.", "A calculation may also rest on runs that weren't added for it."]}}